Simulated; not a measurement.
{"material": "amorphous Si₃N₄", "defect": "B in place of Si", "method": "These results are calculated by density functional theory, in the hybrid HSE06 unless a key names another functional. The film is modelled by 6 periodic cells, with no surface, which were chosen from 32 for a low energy, a wide gap and few dangling bonds. First learned NEP potentials quenched them from the melt at about 20 K/ps and a chosen density, with springs against gas molecules, and the learned PET-MAD-S 1.6 annealed those. r²SCAN then aged each by keeping whichever of over 100 local disturbances lowered it, and r²SCAN+rVV10 relaxed it to zero stress. Plain r²SCAN then relaxed its atoms once more. Each site is a random Si atom of a cell. The film only relaxes about the defect, and isn't melted or annealed with it, so an impurity that was there during growth may be bonded otherwise. Our plane-wave PAW DFT code relaxed each charge at fixed volume and spin, first in r²SCAN (500 eV) from distorted starts and from the neighbouring charges' structures, and then in HSE06 (450 eV) from the best of those, at Γ. Spin–orbit coupling and zero-point motion are left out. Charged cells have Kumagai and Oba's correction, and vertical levels that of Gake et al., both in our own code, with the film's dielectric constants from perturbation theory in r²SCAN, at Γ in one to three of its cells.", "known_error": "In our tests, mostly on vacancies, H and main-group guests in oxides and nitrides, a site's thermodynamic level in HSE06 moved by 0.05 eV in VASP at the same structures (root mean square), by 0.2 in a cell four times as large, and by 0.2 with 60% more starts, which moved a mean of six sites by 0.1. Most hardly moved, and a few by 1 eV or more. Those starts moved HSE06's vertical levels by 0.4 eV, and formation energies in both HSE06 and r²SCAN by 0.2, apart from two sites in Si₃N₄. Where we compared them, HSE06's gaps of such cells lay from about 1.5 eV under measured ones (SiO₂ and AlN) to about 1 over (Nb₂O₅), so whether a level near an edge is in a real film's gap isn't settled.", "check_against_measurements": "We found no measured level of an identified defect in an amorphous nitride. In HSE06, eleven vertical levels in amorphous oxides were 0.9 eV from measured absorption, photoemission and detrapping energies (root mean square), which misses our bar of 0.6, though an absorption also has the attraction that these leave out. The error in a change was 1.2 eV, against 2.1 for predicting none. HSE06's thermodynamic levels in two silicate glasses failed against redox potentials in melts: under 80% of pairs were in order, and changes were worse than predicting none. A melt compensates each charge and these cells don't, and the errors follow the defect's charge, by about 1 eV for each unit.", "definitions": "A level is the Fermi level at which two relaxed charges are equal in energy, whatever barrier lies between them. A vertical level keeps the atoms of its first charge, and has no attraction between electron and hole. Each method's edges are its own highest filled and lowest empty levels of the same cell with nothing added. They can be tail states, and they and the film's own traps can lie on the miscoordinated atoms that a fast quench leaves. U is the level at which a charge gains an electron less that at which it loses one. It is given only at sites where every carrier is on or beside the defect, and the spin on the B changes in both steps with no bond between anions made or broken, so its mean needn't be the difference of the mean levels. A carrier counts as spread if under about half of it lies in a sphere of 15 atoms' volume. So small a cell can't hold a shallow, hydrogen-like state. A state with no unpaired electron is spin-restricted. Each method has its own state of each charge, which is the lowest that it found, except that one with a spread carrier has to be 0.7 eV lower to count, and one with a carrier trapped elsewhere 0.5 eV. Charges that weren't tried can be lower, as the film itself can trap further carriers. A bond is any contact within 0.45 Å of the covalent radii's sum that no third atom bridges at over 80°. Formation energies have the Fermi level at the method's own valence edge, and exchange atoms with α-rhombohedral B and Si. They leave out what the glass itself gained, where undoing the defect shows a gain. If the B held all the change, its formal valence would be the charge plus 4. An atom's spin or share is that in its Voronoi cell.", "charges_tried": ["0", "−1"], "site": "5 of 6", "place_angstrom": [2.89, 6.87, 4.43], "bonds_of_the_Si_that_was_there_in_r2scan": "N at 1.71, N at 1.75, N at 1.75, N at 1.80 Å", "the_host_cells_atoms_by_number_of_bonds_in_r2scan": {"N": {"3": 62, "4": 2}, "Si": {"4": 46, "5": 2}}, "structure_before_relaxing_made_from_the_r2scan_host": {"lattice_angstrom": [[10.525, -0.231, 0.111], [-0.231, 10.888, -0.115], [0.111, -0.115, 10.634]], "positions_angstrom": {"N1": [6.14, 2.13, 5.63], "N2": [4.15, 8.65, 9.41], "N3": [0.0, 9.87, 6.11], "N4": [9.1, 1.1, 1.69], "N5": [2.66, 4.14, 2.03], "N6": [0.7, 3.73, 5.88], "N7": [0.6, 5.98, 2.21], "N8": [2.1, 9.37, 7.78], "N9": [10.3, 8.04, 4.06], "N10": [5.44, 8.87, 4.57], "N11": [0.12, 5.37, 7.87], "N12": [2.52, 6.54, 8.42], "N13": [10.25, 6.74, 10.46], "N14": [2.95, 8.1, 3.12], "N15": [2.86, 10.4, 5.28], "N16": [4.92, 2.4, 8.09], "N17": [0.61, 7.28, 6.35], "N18": [9.26, -0.08, 9.71], "N19": [9.66, 2.34, 9.97], "N20": [4.09, 3.38, 10.2], "N21": [3.01, 10.22, 1.38], "N22": [3.93, 6.18, 0.25], "N23": [1.98, 7.76, 0.43], "N24": [7.97, 9.68, 3.12], "N25": [8.22, 8.2, 5.68], "N26": [0.35, 0.19, 3.72], "N27": [6.12, 10.61, 1.55], "N28": [1.26, 1.12, 6.49], "N29": [5.15, 4.62, 6.05], "N30": [10.47, 2.83, 3.38], "N31": [7.03, 5.16, 3.85], "N32": [1.1, 1.26, 0.99], "N33": [8.49, 5.02, 9.68], "N34": [3.44, 2.35, 5.84], "N35": [2.41, 1.85, 3.49], "N36": [1.78, 5.57, 4.56], "N37": [8.13, 8.81, 0.47], "N38": [6.83, 9.54, 8.66], "N39": [6.42, 5.4, 0.99], "N40": [5.69, 7.95, 1.97], "N41": [5.95, 7.3, 7.39], "N42": [8.55, 3.98, 1.61], "N43": [3.24, 7.78, 5.89], "N44": [8.38, 3.35, 5.62], "N45": [6.32, 7.19, 10.03], "N46": [8.67, 6.76, 2.26], "N47": [4.72, 10.14, 7.23], "N48": [7.15, 2.58, 10.06], "N49": [4.84, 0.74, 3.73], "N50": [4.03, 1.66, 1.36], "N51": [7.44, 1.88, 3.26], "N52": [3.21, 0.65, 9.47], "N53": [7.64, 5.71, 6.67], "N54": [7.04, 10.66, 5.75], "N55": [5.97, 4.81, 8.76], "N56": [2.23, 3.36, 8.13], "N57": [9.67, 5.49, 4.77], "N58": [7.55, 1.21, 7.78], "N59": [4.93, 3.42, 3.47], "N60": [4.44, 6.27, 3.86], "N61": [1.66, 4.91, 10.36], "N62": [8.75, 7.65, 8.43], "N63": [0.15, 9.09, 1.59], "N64": [9.34, 1.27, 5.51], "Si65": [6.0, 5.54, 7.22], "Si66": [1.6, 10.38, 6.49], "Si67": [8.34, 9.19, 9.41], "Si68": [9.95, 9.41, 3.14], "Si69": [3.11, 4.68, 0.42], "Si70": [2.07, 8.8, 1.75], "Si71": [3.39, 1.04, 4.69], "Si72": [2.76, 0.76, 0.57], "Si73": [5.68, 3.25, 9.38], "Si74": [6.94, 5.61, 9.91], "Si75": [6.44, 10.62, 7.35], "Si76": [1.4, 4.75, 3.05], "Si77": [4.68, 0.23, 2.08], "Si78": [8.56, 3.54, 10.53], "Si79": [7.62, 5.35, 2.2], "Si80": [7.73, 0.42, 2.46], "Si81": [8.31, 1.43, 9.26], "Si82": [0.03, 0.45, 5.46], "Si83": [3.52, 10.02, 8.53], "Si84": [10.05, 1.04, 0.24], "Si85": [0.92, 6.4, 0.55], "Si86": [4.72, 7.88, 3.34], "Si87": [3.43, 2.38, 8.95], "Si88": [5.4, 6.75, 0.8], "Si89": [5.9, 2.08, 3.99], "Si90": [7.67, 7.37, 7.05], "Si91": [4.92, 2.91, 6.47], "Si92": [7.75, 1.63, 6.09], "Si93": [7.14, 9.31, 4.81], "Si94": [3.21, 7.25, 9.87], "Si95": [9.61, 6.15, 8.97], "Si96": [9.91, 2.84, 5.18], "Si97": [3.59, 2.8, 2.58], "Si98": [9.41, 7.81, 1.01], "Si99": [4.15, 9.3, 5.74], "Si100": [8.1, 4.95, 5.23], "Si101": [0.47, 5.53, 5.91], "Si102": [5.34, 4.91, 4.3], "Si103": [8.87, 2.61, 2.54], "Si104": [2.08, 7.7, 7.17], "Si105": [0.91, 1.52, 2.78], "Si106": [9.96, 6.51, 3.39], "Si107": [6.92, 9.07, 1.65], "Si108": [1.61, 4.97, 8.63], "Si109": [10.02, 8.13, 5.72], "Si110": [5.72, 8.21, 8.82], "Si111": [1.89, 2.71, 6.55], "B112": [2.89, 6.87, 4.43]}}, "gap_in_hse06_ev": 4.1, "gap_in_r2scan_ev": 3.12, "levels": [{"charges": "0/−1", "above_valence_edge_in_hse06_ev": 0.83, "below_conduction_edge_in_hse06_ev": 3.28, "above_valence_edge_in_r2scan_ev": 0.25, "notes_on_hse06": ["Here a carrier lies mainly on the film's atoms beyond the defect's first neighbours at charge 0, in a trap that the film has anyway or that the defect made."]}], "states_in_hse06": [{"charge": "0", "unpaired_electrons": 1, "carriers": "some trapped elsewhere in the film", "lowest_of_the_charges_tried_at_fermi_levels": "below 0.83 eV", "formation_energy_in_r2scan_ev": 0.4, "bonds_of_the_added_B": "N at 1.44, N at 1.45, N at 1.51 Å", "atoms_with_most_spin": [{"atom": "N11", "spin": 0.74, "from_the_added_atom_angstrom": 4.5, "bonds": "Si at 1.74, Si at 1.74 Å"}, {"atom": "N17", "spin": 0.16, "from_the_added_atom_angstrom": 3.1, "bonds": "Si at 1.77, Si at 1.79, Si at 1.83 Å"}], "other_minima": [{"uncorrected_energy_over_this_in_hse06_ev": 0.21, "unpaired_electrons": 1}], "unpaired_electrons_tried_in_either_method": [1], "starts": {"HSE06": 3, "r²SCAN": 9}, "largest_force_ev_per_angstrom": 0.023, "relaxed_positions_of_atoms_that_moved_over_0.15_angstrom": {"N4": [8.97, 1.06, 1.62], "N5": [3.01, 4.54, 2.08], "N7": [0.87, 6.22, 2.21], "N11": [0.11, 5.43, 8.04], "N14": [2.97, 7.79, 2.75], "N23": [1.94, 7.87, 0.2], "N30": [10.24, 2.61, 3.42], "N36": [2.15, 5.84, 4.68], "N57": [9.77, 5.48, 4.64], "N60": [4.41, 6.28, 4.07], "N64": [9.38, 1.31, 5.72], "Si70": [2.04, 8.8, 1.59], "Si76": [2.45, 6.01, 2.96], "Si97": [3.55, 2.97, 2.61], "Si101": [0.67, 5.56, 5.53], "B112": [3.31, 6.62, 5.05]}}, {"charge": "−1", "unpaired_electrons": 0, "lowest_of_the_charges_tried_at_fermi_levels": "above 0.83 eV", "formation_energy_in_r2scan_ev": 0.65, "correction_included_in_hse06_ev": 0.23, "bonds_of_the_added_B": "N at 1.44, N at 1.44, N at 1.53 Å", "unpaired_electrons_tried_in_either_method": [0], "starts": {"HSE06": 2, "r²SCAN": 7}, "largest_force_ev_per_angstrom": 0.015, "relaxed_positions_of_atoms_that_moved_over_0.15_angstrom": {"N4": [8.96, 1.04, 1.62], "N5": [2.99, 4.53, 2.1], "N7": [0.86, 6.2, 2.25], "N14": [2.94, 7.79, 2.79], "N23": [1.94, 7.84, 0.23], "N30": [10.24, 2.62, 3.4], "N36": [2.11, 5.83, 4.8], "N43": [3.36, 7.75, 5.99], "N60": [4.35, 6.25, 4.09], "N64": [9.37, 1.32, 5.67], "Si76": [2.43, 5.99, 3.07], "Si97": [3.54, 2.96, 2.62], "Si101": [0.59, 5.59, 5.83], "B112": [3.28, 6.61, 5.12]}}]}